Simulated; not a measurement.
{"material": "amorphous Al₀.₉Si₀.₁O₁.₅₅ on Ge", "family": "amorphous insulators on silicon, germanium and other cubic channels", "design": {"channel": "Ge", "host": "Al", "guest": "Si", "share": 0.1, "nitrogen": 0}, "what": "one cell of amorphous Al₀.₉Si₀.₁O₁.₅₅", "formula": "Al44O76Si5", "method": "Quenched from the melt with the learned potential PET-MAD, which also gave the vibrations, and relaxed with its cell in r²SCAN (our DFT code). The gap with vibrations is from one snapshot, so its difference from the gap at rest is noisy. A gap is at Γ. It passes over one filled level for every 20 anions, and up to as many empty ones that are spread over fewer than ten atoms. Our DFT code is version 0.2.0, and VASP is version 6.6.1, in our patched build r10. PET-MAD gives forces in two ways, as the gradient of its energy and by a quicker direct prediction, which needn't agree with it. This cell was quenched with the gradient, and the glasses in the method's own check against measurements with the direct forces. The optical permittivity is from r²SCAN in VASP.", "check_against_measurements": {"summary": "This method failed its check, against internal photoemission from one group on 12 channels and photoemission from seven groups on silicon. Between channels, a change in the insulator's conduction edge over the channel's valence edge was 0.68 eV off (root mean square), where 0.5 was allowed and predicting no change gives 0.70. A change of insulator was 0.69 eV off for electrons, against 0.64, and 0.87 for holes, against 0.92. Without silica, both were about twice as far off as predicting no change. Against internal photoemission, the conduction edges of insulators other than silica lay 0.5 eV too low on silicon, on average, and 0.5 eV too high on germanium. Barriers for holes were 0.7 eV too high on average, and Al₂O₃'s and HfO₂'s on silicon 0.9 to 2.3 eV too high. Nine of the alloy channels weren't compared, SiGe among them. The channel's gap, which the barrier for electrons subtracts, is unchecked, as are the density, the permittivity and the bonds.", "properties": {}}, "caveats": ["By our own rule, a cell is partly crystallised if its cations' strongest Bragg peak is over half a perfect crystal's. Glassy ones have 0.15 to 0.4 of it, and some lie between.", "The hybrid's gaps of these glasses can miss those of real films by about 2 eV either way. Silica's is 9.9 eV against a measured 8.9 (Afanas'ev and Stesmans, 2000)."], "quench_ps": 14.1, "partly_crystallised": false, "density_g_cm3": 2.892, "optical_permittivity_zz": 2.617, "gap_ev": {"r2scan": 4.206, "hse06": 5.274, "dielectric_dependent_pbe0": 7.341, "dielectric_dependent_pbe0_with_vibrations": 7.022}, "cations": {"Al": {"anions_around": 4.523, "median_bond_angstrom": 1.807}, "Si": {"anions_around": 4.0, "median_bond_angstrom": 1.626}}, "largest_force_left_ev_angstrom": 0.039, "structure_from_learned_potential": {"lattice_angstrom": [[11.378, 0.0, 0.0], [0.0, 11.378, 0.0], [0.0, 0.0, 11.378]], "sites_fractional": [["O", 0.4646, 0.0096, 0.076], ["O", 0.8293, 0.1363, 0.5855], ["O", 0.9251, 0.5872, 0.3831], ["O", 0.6083, 0.6155, 0.7903], ["Al", 0.2491, 0.2693, 0.5432], ["Si", 0.011, 0.3567, 0.5096], ["Al", 0.0201, 0.9305, 0.3359], ["Al", 0.0523, 0.5093, 0.0452], ["O", 0.3249, 0.8471, 0.0922], ["O", 0.5299, 0.752, 0.088], ["Al", 0.1864, 0.3773, 0.8546], ["Al", 0.3995, 0.3949, 0.6828], ["Si", 0.5481, 0.9035, 0.5505], ["O", 0.8054, 0.6863, 0.6044], ["O", 0.9915, 0.0287, 0.4478], ["O", 0.0324, 0.8183, 0.8342], ["O", 0.2382, 0.639, 0.5059], ["Al", 0.8512, 0.5691, 0.5207], ["Al", 0.3417, 0.5399, 0.4375], ["Al", 0.0559, 0.0203, 0.077], ["O", 0.1654, 0.404, 0.0089], ["Al", 0.8019, 0.5775, 0.2876], ["Al", 0.3114, 0.1766, 0.811], ["Al", 0.7684, 0.4334, 0.0558], ["O", 0.5151, 0.3646, 0.3557], ["Al", 0.0817, 0.8034, 0.9968], ["Al", 0.3041, 0.9949, 0.0212], ["Al", 0.8952, 0.4224, 0.8334], ["O", 0.735, 0.4368, 0.806], ["O", 0.7871, 0.2837, 0.0042], ["O", 0.3502, 0.2379, 0.6722], ["O", 0.8165, 0.039, 0.8721], ["O", 0.2369, 0.8836, 0.3781], ["Al", 0.2218, 0.1328, 0.2588], ["O", 0.5145, 0.5321, 0.1868], ["Si", 0.3991, 0.742, 0.0208], ["O", 0.62, 0.025, 0.5513], ["O", 0.3667, 0.0463, 0.8753], ["Al", 0.4802, 0.3343, 0.9716], ["Si", 0.6055, 0.4713, 0.7626], ["O", 0.6082, 0.3736, 0.0622], ["O", 0.7108, 0.5409, 0.4436], ["O", 0.5607, 0.194, 0.9464], ["Al", 0.4932, 0.7262, 0.7592], ["Al", 0.7595, 0.8056, 0.6813], ["Al", 0.4963, 0.0746, 0.2173], ["Al", 0.024, 0.6632, 0.2724], ["O", 0.491, 0.5727, 0.4475], ["Al", 0.0402, 0.2275, 0.7461], ["O", 0.0234, 0.0667, 0.722], ["O", 0.3879, 0.6542, 0.6838], ["O", 0.0013, 0.1464, 0.0241], ["O", 0.1851, 0.2812, 0.2218], ["O", 0.9593, 0.8906, 0.0498], ["O", 0.348, 0.6981, 0.2801], ["O", 0.7579, 0.0909, 0.1024], ["O", 0.6104, 0.9414, 0.934], ["O", 0.9451, 0.2598, 0.427], ["Al", 0.866, 0.8215, 0.1513], ["O", 0.7392, 0.8433, 0.0726], ["Al", 0.5901, 0.425, 0.4725], ["Al", 0.3675, 0.5728, 0.1938], ["Al", 0.0238, 0.6627, 0.8159], ["O", 0.168, 0.217, 0.8253], ["O", 0.397, 0.3495, 0.1123], ["O", 0.3659, 0.0564, 0.2936], ["O", 0.7639, 0.7823, 0.8389], ["Al", 0.6203, 0.6275, 0.1337], ["O", 0.6793, 0.6798, 0.2685], ["O", 0.0457, 0.78, 0.3821], ["O", 0.2433, 0.1469, 0.442], ["O", 0.8901, 0.5861, 0.8156], ["O", 0.7756, 0.1126, 0.3779], ["O", 0.894, 0.6781, 0.1872], ["Al", 0.2588, 0.2877, 0.0735], ["O", 0.4985, 0.4077, 0.8328], ["O", 0.9157, 0.4553, 0.9939], ["O", 0.1134, 0.4087, 0.4286], ["Al", 0.2549, 0.8065, 0.2348], ["Al", 0.3187, 0.0049, 0.4374], ["O", 0.1612, 0.9428, 0.9902], ["O", 0.4242, 0.7788, 0.8882], ["Al", 0.1675, 0.7791, 0.4861], ["O", 0.0414, 0.3899, 0.7981], ["O", 0.1308, 0.8657, 0.6021], ["O", 0.3279, 0.4095, 0.5357], ["O", 0.0756, 0.5242, 0.2017], ["O", 0.3369, 0.286, 0.9199], ["Al", 0.2486, 0.5978, 0.6669], ["Al", 0.7625, 0.9076, 0.9297], ["O", 0.1078, 0.6278, 0.7007], ["Al", 0.6643, 0.2161, 0.0695], ["Al", 0.5256, 0.3695, 0.2071], ["Al", 0.5114, 0.0536, 0.9303], ["Al", 0.7508, 0.6288, 0.8683], ["O", 0.339, 0.6186, 0.0479], ["O", 0.5452, 0.4488, 0.6345], ["O", 0.7097, 0.5847, 0.0117], ["Al", 0.5931, 0.8968, 0.0921], ["Al", 0.6045, 0.6656, 0.4077], ["O", 0.658, 0.2964, 0.5242], ["O", 0.2737, 0.4594, 0.7529], ["Al", 0.8708, 0.1663, 0.9547], ["O", 0.6108, 0.9675, 0.236], ["O", 0.7661, 0.4583, 0.2053], ["O", 0.8744, 0.9258, 0.2654], ["O", 0.0955, 0.2765, 0.6011], ["O", 0.5704, 0.2045, 0.1967], ["Al", 0.7564, 0.0305, 0.2448], ["Al", 0.867, 0.0731, 0.726], ["O", 0.9214, 0.4421, 0.576], ["O", 0.4118, 0.942, 0.5388], ["O", 0.2611, 0.1269, 0.0959], ["Al", 0.6855, 0.1542, 0.5129], ["O", 0.8913, 0.2304, 0.801], ["O", 0.1174, 0.7659, 0.171], ["Al", 0.0296, 0.9095, 0.704], ["Al", 0.1561, 0.4186, 0.2843], ["Si", 0.8986, 0.1305, 0.4577], ["O", 0.2939, 0.484, 0.298], ["O", 0.0748, 0.646, 0.9673], ["O", 0.8648, 0.919, 0.6743], ["O", 0.5886, 0.8338, 0.6784], ["O", 0.1038, 0.0227, 0.2319], ["O", 0.5931, 0.8089, 0.4565]]}, "structure_after_r2scan": {"lattice_angstrom": [[11.752, 0.031, -0.037], [0.031, 11.07, 0.07], [-0.037, 0.07, 11.228]], "sites_fractional": [["O", 0.4645, 0.0013, 0.0759], ["O", 0.8252, 0.1412, 0.5859], ["O", 0.9231, 0.5863, 0.3854], ["O", 0.6031, 0.6192, 0.7832], ["Al", 0.2412, 0.2826, 0.537], ["Si", 0.0139, 0.3547, 0.5162], ["Al", 0.0095, 0.9368, 0.3338], ["Al", 0.0512, 0.4998, 0.0501], ["O", 0.3294, 0.836, 0.0955], ["O", 0.5355, 0.7439, 0.0843], ["Al", 0.1881, 0.3805, 0.8582], ["Al", 0.395, 0.4005, 0.6808], ["Si", 0.548, 0.9117, 0.5477], ["O", 0.8005, 0.6842, 0.6042], ["O", 0.9809, 0.0314, 0.4491], ["O", 0.0298, 0.8152, 0.8366], ["O", 0.2363, 0.6469, 0.5009], ["Al", 0.8475, 0.565, 0.5217], ["Al", 0.3469, 0.5623, 0.4256], ["Al", 0.0613, 0.0206, 0.0772], ["O", 0.1679, 0.4019, 0.0143], ["Al", 0.8027, 0.5843, 0.2889], ["Al", 0.3095, 0.1776, 0.8112], ["Al", 0.7721, 0.4364, 0.0523], ["O", 0.5201, 0.348, 0.3642], ["Al", 0.0844, 0.7963, 0.0011], ["Al", 0.3048, 0.9872, 0.0225], ["Al", 0.8987, 0.4139, 0.8342], ["O", 0.7312, 0.4464, 0.7995], ["O", 0.775, 0.2886, 0.9923], ["O", 0.3432, 0.2417, 0.6704], ["O", 0.8109, 0.0425, 0.8721], ["O", 0.2459, 0.8763, 0.3783], ["Al", 0.2237, 0.1277, 0.2642], ["O", 0.5213, 0.529, 0.2], ["Si", 0.4072, 0.7357, 0.0195], ["O", 0.6142, 0.0387, 0.5436], ["O", 0.3633, 0.0423, 0.8752], ["Al", 0.4754, 0.3391, 0.9734], ["Si", 0.6002, 0.4715, 0.7596], ["O", 0.6013, 0.3753, 0.0632], ["O", 0.7118, 0.5469, 0.4382], ["O", 0.5527, 0.1937, 0.9436], ["Al", 0.4905, 0.7293, 0.7535], ["Al", 0.7583, 0.8095, 0.6755], ["Al", 0.4955, 0.0663, 0.2184], ["Al", 0.0244, 0.6615, 0.2733], ["O", 0.4974, 0.5753, 0.4446], ["Al", 0.0428, 0.2274, 0.7586], ["O", 0.0169, 0.068, 0.7325], ["O", 0.3859, 0.6563, 0.679], ["O", 0.9952, 0.1463, 0.0259], ["O", 0.1868, 0.2773, 0.2223], ["O", 0.9706, 0.8876, 0.0593], ["O", 0.352, 0.6774, 0.2833], ["O", 0.7598, 0.1007, 0.1008], ["O", 0.6073, 0.9415, 0.9296], ["O", 0.9436, 0.2671, 0.4267], ["Al", 0.8652, 0.8244, 0.1471], ["O", 0.7432, 0.8485, 0.0661], ["Al", 0.5894, 0.4302, 0.4727], ["Al", 0.3737, 0.5465, 0.1865], ["Al", 0.0252, 0.6558, 0.8143], ["O", 0.1705, 0.2147, 0.8335], ["O", 0.3944, 0.3625, 0.1189], ["O", 0.3702, 0.0542, 0.2973], ["O", 0.761, 0.7789, 0.8316], ["Al", 0.6282, 0.6138, 0.1337], ["O", 0.684, 0.6896, 0.262], ["O", 0.0441, 0.7856, 0.38], ["O", 0.242, 0.1473, 0.4408], ["O", 0.8935, 0.5809, 0.8141], ["O", 0.773, 0.1226, 0.3748], ["O", 0.8974, 0.6786, 0.1868], ["Al", 0.2627, 0.2866, 0.0774], ["O", 0.4955, 0.4127, 0.834], ["O", 0.9177, 0.4467, 0.0004], ["O", 0.1237, 0.395, 0.438], ["Al", 0.26, 0.7907, 0.2377], ["Al", 0.3203, 0.003, 0.4408], ["O", 0.1645, 0.9378, 0.9942], ["O", 0.4261, 0.7816, 0.8858], ["Al", 0.1617, 0.7862, 0.4861], ["O", 0.0461, 0.3935, 0.8065], ["O", 0.1259, 0.8765, 0.6012], ["O", 0.325, 0.4251, 0.5366], ["O", 0.071, 0.5151, 0.2093], ["O", 0.3376, 0.2861, 0.9254], ["Al", 0.2494, 0.5986, 0.6616], ["Al", 0.7519, 0.9063, 0.9186], ["O", 0.1134, 0.6311, 0.6995], ["Al", 0.6566, 0.2191, 0.0619], ["Al", 0.5285, 0.3627, 0.2133], ["Al", 0.504, 0.0499, 0.9281], ["Al", 0.7505, 0.6187, 0.8525], ["O", 0.3529, 0.6061, 0.0417], ["O", 0.5394, 0.4431, 0.6325], ["O", 0.7122, 0.5836, 0.0031], ["Al", 0.5971, 0.8905, 0.0894], ["Al", 0.6065, 0.6715, 0.3998], ["O", 0.6802, 0.3161, 0.5274], ["O", 0.2741, 0.4623, 0.7575], ["Al", 0.8618, 0.1626, 0.9685], ["O", 0.6154, 0.9654, 0.232], ["O", 0.7549, 0.4693, 0.201], ["O", 0.8688, 0.9296, 0.264], ["O", 0.0936, 0.2713, 0.6091], ["O", 0.5673, 0.1991, 0.1922], ["Al", 0.7531, 0.0346, 0.2437], ["Al", 0.8666, 0.0793, 0.728], ["O", 0.9285, 0.4442, 0.5821], ["O", 0.4141, 0.9447, 0.5449], ["O", 0.2645, 0.1216, 0.0994], ["Al", 0.6863, 0.168, 0.5098], ["O", 0.894, 0.2407, 0.8044], ["O", 0.1275, 0.7504, 0.173], ["Al", 0.0251, 0.9098, 0.7059], ["Al", 0.1602, 0.4143, 0.2898], ["Si", 0.8919, 0.1368, 0.4573], ["O", 0.2954, 0.4728, 0.3012], ["O", 0.0747, 0.6369, 0.9682], ["O", 0.8644, 0.9214, 0.6736], ["O", 0.5899, 0.8395, 0.675], ["O", 0.1024, 0.0229, 0.2354], ["O", 0.5906, 0.8178, 0.4496]]}, "run_times": ["r²SCAN and HSE06 on the channel's crystal in our DFT code (8 atoms): 44 s on 16 vCPUs (Intel Xeon).", "melt and quench of the insulator on the channel with PET-MAD, 10 runs (257 atoms): 643 to 1,427 s each on 16 vCPUs (AMD EPYC, Intel Xeon).", "r²SCAN relaxation of the stack in our DFT code, 10 runs (257 atoms): 237 to 560 s each on 16 vCPUs (AMD EPYC, Intel Xeon).", "melt, quench and vibrations of the glass with PET-MAD, on its energy's gradient, 6 runs (125 atoms): 4,463 to 4,611 s each on 4 vCPUs (AMD EPYC).", "r²SCAN relaxation of the glass in our DFT code, 6 runs (125 atoms): 143 to 1,448 s each on 16 vCPUs (AMD EPYC, Intel Xeon).", "levels of the glass in our DFT code, once with HSE06 and twice with dielectric-dependent PBE0, 6 runs (125 atoms): 157 to 767 s each on 16 vCPUs (AMD EPYC, Intel Xeon)."]}